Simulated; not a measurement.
{"formula": "SrSc4Mg5", "space_group": "P4/mmm", "property": "electric field gradients and quadrupole couplings", "method": {"name": "r²SCAN", "program": "dft", "known_error": "In our tests on 74 crystals, none a known magnet or with a U, 83 quadrupole couplings lay typically 10% from the measured ones, but small ones can be far off, and in four salts with nearly degenerate d orbitals Fe's Mössbauer splittings were mostly 1.6 to 3 times too large."}, "notes": ["The gradients are for atoms at rest. Vzz is the tensor's principal value of largest size. A coupling is the size of eQVzz/h, for the isotope's tabulated quadrupole moment Q (Stone, IAEA, INDC(NDS)-0833, 2021). A site's number counts its element's sites in the structure's order.", "The gradients are those of the magnetic state, whose order, uneven filling of the orbitals or slight distortion can give a site a gradient or an asymmetry that the structure's symmetry forbids. Where it makes a site's atoms differ, the largest is given. An NQR line leaves out the hyperfine field of that order, which would split it."], "caution": "Some of these results are doubtful; see the notes after them.", "structure": {"cell": {"a": 3.666, "c": 19.027}, "sites": [["Sr", "1a", 0, 0, 0], ["Sc", "2g", 0, 0, 0.2228], ["Sc", "2g", 0, 0, 0.4076], ["Mg", "1d", 0.5, 0.5, 0.5], ["Mg", "2h", 0.5, 0.5, 0.1305], ["Mg", "2h", 0.5, 0.5, 0.3147]], "relaxed_in": "r²SCAN", "starting_structure": "a calculated one from the Alexandria database"}, "values": {"sites": {"Sr": {"Vzz_1e21_V_per_m2": -5.36, "asymmetry": 0.01, "isotope": "87Sr", "quadrupole_coupling_size_MHz": 39.5, "highest_NQR_line_MHz": 6.59}, "Sc1": {"Vzz_1e21_V_per_m2": 1.21, "asymmetry": 0.03, "Vzz_axis": "along c", "isotope": "45Sc", "quadrupole_coupling_size_MHz": 6.43, "highest_NQR_line_MHz": 1.38}, "Sc2": {"Vzz_1e21_V_per_m2": 0.33, "asymmetry": 0.68, "Vzz_axis": "at right angles to c", "isotope": "45Sc", "quadrupole_coupling_size_MHz": 1.73, "highest_NQR_line_MHz": 0.353}, "Mg1": {"Vzz_1e21_V_per_m2": -0.02}, "Mg2": {"Vzz_1e21_V_per_m2": -0.24, "asymmetry": 0.05, "isotope": "25Mg", "quadrupole_coupling_size_MHz": 1.14, "highest_NQR_line_MHz": 0.341}, "Mg3": {"Vzz_1e21_V_per_m2": -0.01}}}, "ground_state": {"method": "r²SCAN", "program": "dft", "energy_above_hull_meV_per_atom": 42, "magnetic_order": "ferrimagnetic", "kind_of_order_is_decided_in_this_method": false}, "notes_on_the_results": {"notes": ["At Sr, Mg1, Mg2 and Mg3, a coarser mesh of k-points may change the gradient by up to a quarter, or by 0.04 × 10²¹ V/m² where it is small.", "At Mg1 the asymmetry comes out as 0.29, and 25Mg's coupling and highest NQR line as 0.095 and 0.028 MHz. Only Vzz is given as a value, and it shows only that the gradient is near zero, since in a metal so small a one may be mostly the k-mesh's noise.", "At Mg3 the asymmetry comes out as 0.84, and 25Mg's coupling and highest NQR line as 0.055 and 0.015 MHz. Only Vzz is given as a value, and it shows only that the gradient is near zero, since in a metal so small a one may be mostly the k-mesh's noise.", "Where the asymmetry is near 1, Vzz's sign and axis say little.", "The remaining notes are on the crystal's structure and ground state.", "The magnetic order is undecided, since the lowest states are too close to rank with confidence. DFT often gives a metal weak moments that the real one lacks, so this one's may not be real."]}, "run_times": {"this_property": ["r²SCAN single point with electric field gradients, 2 runs (20 atoms, spin-polarised): 71 s (180 k-points) and 2.5 min (420 k-points) on 16 vCPUs (AMD EPYC)."]}}